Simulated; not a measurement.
{"formula": "BaCaF4", "space_group": "I4_1/amd", "property": "Bader charges", "method": {"name": "r²SCAN, with Bader's analysis of the density", "program": "our DFT code", "known_error": "In our tests on over 100 crystals, our DFT code's and VASP's mean charges of an element differed by 0.01 e in the median, and by about 0.3 e at most, in perchlorates, where our DFT code's match a calculation with all the electrons."}, "notes": ["A Bader charge is not an oxidation state: in a salt it's usually smaller, and in an alloy it also counts how the atoms share the space.", "Our own script averages the atoms' charges, and gives any maximum of the density on a bond between two like atoms of a non-metal or metalloid to those atoms.", "The remaining notes are on the crystal's structure and ground state.", "The gap of a halide in r²SCAN is typically 25 to 35% too narrow, by our tests."], "structure": {"origin_choice": 2, "cell": {"a": 5.881, "c": 11.433}, "sites": [["Ba", "4a", 0, 0.75, 0.125], ["Ca", "4b", 0, 0.25, 0.375], ["F", "16f", 0.2796, 0, 0]], "relaxed_in": "r²SCAN", "starting_structure": "a calculated one from the Alexandria database"}, "values": {"mean_charges_e": {"Ba": 1.7, "Ca": 1.71, "F": -0.85}, "mean_basin_volumes_Å3": {"Ba": 23.3, "Ca": 12.1, "F": 15.6}}, "ground_state": {"method": "r²SCAN", "program": "our DFT code", "energy_above_hull_meV_per_atom": 55, "magnetic_order": "none"}, "run_times": {"this_property": ["Our DFT code, r²SCAN single point with Bader charges (12 atoms, 200 k-points): 9 s on 4 vCPUs (AMD EPYC)."]}}